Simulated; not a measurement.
{"formula": "IrAs3", "space_group": "Im-3", "property": "relaxed structure and ground state", "method": {"name": "r²SCAN", "program": "VASP 6.6.1", "in_general": "The crystal is relaxed with density functional theory in VASP, a plane-wave PAW code, using r²SCAN, a meta-GGA functional, with spin. DFT starts from a learned potential's guess (PET-MAD or PET-OMat) where that lies near the starting structure, and from the starting structure too where the guess goes far. A few collinear magnetic orders are tried wherever a moment survives, and the relaxation keeps the starting symmetry unless such an order lowers it. All this is at 0 K, for perfectly ordered crystals, without zero-point energy, spin–orbit coupling, a Hubbard U or long-range dispersion forces. VASP gives the energies, forces and stresses, and our own optimiser moves the atoms and the cell, with the stress corrected for the finite cutoff."}, "structure": {"cell": {"a": 8.516}, "sites": [["Ir", "8c", 0.25, 0.25, 0.25], ["As", "24g", 0, 0.1452, 0.3478]], "relaxed_in": "r²SCAN", "starting_structure": "a measured one from the Crystallography Open Database", "before_relaxation": {"space_group": "Im-3", "cell": {"a": 8.467}, "sites": [["Ir", "8c", 0.25, 0.25, 0.25], ["As", "24g", 0, 0.1454, 0.3477]]}}, "values": {"volume_Å3_per_atom": 19.3, "density_g_per_cm3": 8.97, "formation_energy_eV_per_atom": -0.499, "cohesive_energy_eV_per_atom": 4.42, "band_gap_eV": 0.37, "least_direct_gap_eV": 0.37, "magnetic_order": "none"}, "measured": ["Measured at an unlisted temperature: a = 8.467 Å (Acta Chemica Scandinavica A 28, 99, 1974; COD 9016517). The relaxed volume is 1.8% larger. In the measured cell, the relaxed fractional coordinates put every atom within 0.01 Å of its measured place."], "notes_on_the_results": {"notes": ["Relaxed IrAs₃: space group Im-3, 16 atoms in the primitive cell, 19.30 Å³ per atom, 8.97 g/cm³", "Neighbours: Ir has 6 As at 2.45 Å [IrAs₆ octahedron, angles 84 to 96°]. As has 2 Ir at 2.45 Å and 2 As at 2.47 and 2.59 Å.", "Formation energy: −0.499 eV per atom, from fcc Ir (space group Fm-3m) and black As (space group Cmce, not its usual form).", "Magnetism: no moments survive from a start with parallel spins.", "Band gap (r²SCAN): 0.37 eV, direct, at Γ."]}, "run_times": {"this_calculation": ["VASP, r²SCAN single point, 2 runs (16 atoms): 4.0 min (3×3×3 k-mesh, spin-polarised, light settings) and 4.8 min (4×4×4 k-mesh) on 4 vCPUs (AMD EPYC).", "The learned potential PET-OMat, finite-difference Hessian to precondition DFT's relaxation (16 atoms): 8 s on 4 vCPUs (AMD EPYC).", "VASP, r²SCAN relaxation (16 atoms, 32 k-points, 2 steps): 3.0 min on 16 vCPUs (Intel Xeon).", "VASP, r²SCAN single point with band energies (16 atoms, 4×4×4 k-mesh, bands at 39 k-points): 5.3 min on 16 vCPUs (AMD EPYC).", "Together these used 2.8 vCPU-hours."]}}